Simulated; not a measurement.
{"step": "Ta(CH3)2(NH3)Cl2* → Ta(CH3)(NH3)Cl2* + CH3*", "face": "ε-TaN(10-11)", "about": "Part of a network of reactions for the thermal atomic layer deposition of TaN on itself. The slab was cut from the crystal at rev-vdW-DF2's lattice (a = 5.210, c = 2.913 Å), and is 9.2 Å thick, with its lowest 58% of atoms held and N outermost. In rev-vdW-DF2 it had the lowest surface energy of 12 endings with the film's own formula, of 4 low-index faces that aren't polar, each in its smallest cell. In rev-vdW-DF2's tests of this slab with Cl, CO and an adatom, a finer k-mesh than the energies' moved an energy of adsorption by up to 0.02 eV (0.7%), a wider cell (where the site was the same) by 0.006 eV (0.3%), and more held layers by 0.03 eV (1.1%), where the percentages are of those energies' mean size. Vibrations are taken on a rigid slab, so by the reduced mass the stretch of a bond to one of its N, other than H's, can be a quarter or more too low. The film is taken to be this form of the crystal, though it may grow in another, or be amorphous.", "method": "Plane-wave PAW DFT in our DFT code. rev-vdW-DF2 made the structures and vibrations, from starts that learned potentials proposed, and r²SCAN+rVV10, optB88-vdW and RPBE are single points on those structures. optB88-vdW is close kin to rev-vdW-DF2, so their agreement shows little, and RPBE has no dispersion, so it binds large fragments too weakly. A star marks what is adsorbed. Each fragment is alone in its cell on a clean face, where a film that grows is crowded and rough. Energies are electronic, with no zero-point energy unless they say so. The slab is Ta48N48, with its lowest 56 atoms held, in a cell of 1.12 nm² by 27.5 Å, with a dipole correction. Its k-mesh is 2×2 shifted for structures and 3×3 shifted for energies, which are extrapolated from a Gaussian smearing of 0.2 eV. Each energy had a search for lower electronic states. rev-vdW-DF2's also tested for a magnet, and the other methods have spin only where it found one. Wavenumbers are with the slab held still, so by the reduced mass the stretch of a bond to one of its atoms is too low, by up to about half where that atom is much the lighter. Reactants and products are each at their lowest found, and apart, from runs that aren't among those timed here. Atoms count as bonded within 1.22 times the sum of their covalent radii plus 0.1 Å, and hollows of different stacking aren't told apart.", "search": "The learned potential PET-MAD began 18 scans and 40 guesses with the bonds half made, and refined the lowest, which it also tried at 24 other places. Another learned potential climbed from 32 copies of the lowest tops. DFT tried 2 of the lowest paths, and a lower one may exist. Moves between sites and conformers are taken to be faster than the step. One calculator jumped between all these structures, which is the likely cause of any warning on its trajectory's energy.", "known_errors": ["Against 15 barriers of small molecules on Ru, Rh, Ir and NiAl, derived from measurements (three are those of functionals that match molecular beams, one of them RPBE), the mean absolute error was 0.41 eV (46% of the mean size) in rev-vdW-DF2, 0.50 (55%) in r²SCAN+rVV10, 0.35 (39%) in optB88-vdW and 0.16 (18%) in RPBE. On average rev-vdW-DF2 put the 7 from the gas 0.56 eV (77%) too low, the 5 splittings on the surface 0.29 eV (31%) too low and the 3 recombinations 0.28 eV (22%) too high. In rev-vdW-DF2, 29 differences between them of over 0.2 eV (0.87 on average) were 58% off, and 86% had the right sign. So rev-vdW-DF2 missed our pass mark (0.2 eV and 25%, with differences under 50% off and 85% right in sign). RPBE met it. Trends between faces are barely tested. No measured case had a halogen, a precursor or a large ligand, or was on Mo or a silicide.", "In all 26 whole reactions that were checked against tabulated enthalpies (of metal halides, carbonyls and RuO₄), all four methods put the way from the gaseous precursor to the film too far uphill, by a mean 1.6 to 1.9 eV a molecule (47% to 57% of the mean size). Their spread doesn't show this error, and how it's shared among the steps is unknown.", "A random 162 steps were searched again on PET-MAD alone, about three times as hard and from another seed. In rev-vdW-DF2 its top was over 0.1 eV lower (about 14% of a typical barrier) in 24, and that much higher in 11. Only 10 of the lower ones were converged saddles that lead to the products, and those were at most 0.5 eV lower.", "As a test of the program alone, VASP made r²SCAN+rVV10 single points on the same structures for 1099 steps of smaller fragments without spin. Its barriers differed from our DFT code's by a mean 0.004 eV (0.6% of their mean size), and by at most 0.03."], "outcome": "The top is a saddle that was converged on DFT's forces, with a negative curvature along its mode. DFT relaxations from its two sides gave the structures before and after it. Those could stop at 0.05 eV/Å, so either may be a shelf and no true minimum.", "top_above_the_reactants_eV": {"rev-vdW-DF2": 0.45, "r²SCAN+rVV10": 0.56, "optB88-vdW": 0.46, "RPBE": 0.53, "range": "0.11 eV, 22% of their mean size (0.11 eV without RPBE)"}, "reaction_energy_eV": {"rev-vdW-DF2": -0.89, "r²SCAN+rVV10": -0.91, "optB88-vdW": -0.84, "RPBE": -0.8, "range": "0.11 eV, 13% of their mean size (0.07 eV without RPBE)", "signs": "agree"}, "rates": {"about": "By transition-state theory, at kT/h over the highest in free energy of the top and the two sides, with no tunnelling, diffusion or count of equivalent paths. Where two fragments meet, a constant is per site, and is to be multiplied by both coverages. The adsorbate's atoms vibrate harmonically on a rigid slab, with imaginary modes and those under 50 cm⁻¹ raised to that, which understates the entropy of what is loosely bound.", "°C": [200, 300, 400], "forward": {"rev-vdW-DF2_zero_point_change_to_the_top_eV": -0.03, "rev-vdW-DF2_prefactor_over_the_top_at_300_°C_per_s": "1.9e+12", "log10_rate_constant_per_s": {"rev-vdW-DF2": [7.9, 8.7, 9.2], "r²SCAN+rVV10": [6.6, 7.6, 8.3], "optB88-vdW": [7.7, 8.5, 9.1], "RPBE": [7.0, 7.9, 8.6], "range": [1.3, 1.1, 0.9], "range_without_RPBE": [1.3, 1.1, 0.9]}}, "backward": {"rev-vdW-DF2_zero_point_change_to_the_top_eV": 0.02, "rev-vdW-DF2_prefactor_over_the_top_at_300_°C_per_s": "1.2e+12", "log10_rate_constant_per_s": {"rev-vdW-DF2": [-2.4, 0.2, 1.9], "r²SCAN+rVV10": [-3.8, -1.0, 0.9], "optB88-vdW": [-2.0, 0.5, 2.2], "RPBE": [-2.3, 0.2, 2.0], "range": [1.8, 1.5, 1.3], "range_without_RPBE": [1.8, 1.5, 1.3]}}}, "in_rev-vdW-DF2": {"apart": {"Ta(CH3)2(NH3)Cl2*": "Ta to 1 N and 2 Ta; Cl to 2 Ta; Cl to 1 Ta", "Ta(CH3)(NH3)Cl2*": "Ta to 2 N and 3 Ta; C to 1 Ta; H to 1 Ta; Cl to 2 Ta", "CH3*": "C to 1 Ta"}, "along_the_path": {"before": {"eV_against_the_top_on_the_structures_mesh": -0.44, "parting_Ta1–C2_Å": 2.28, "bonded": "Ta to 1 N and 4 Ta; C to 1 Ta; H to 1 Ta; Cl to 1 Ta (×2)"}, "top": {"eV_against_the_top_on_the_structures_mesh": 0.0, "parting_Ta1–C2_Å": 3.29, "bonded": "Ta to 1 N and 4 Ta; C to 1 Ta; Cl to 1 Ta (×2)"}, "after": {"eV_against_the_top_on_the_structures_mesh": -0.31, "parting_Ta1–C2_Å": 4.01, "bonded": "Ta to 1 N and 4 Ta; C to 2 Ta; H to 1 Ta; Cl to 1 Ta (×2)"}}, "at_the_top": {"bonds_to_the_slab_Å": {"Ta1–N(s)": [2.1], "Ta1–Ta(s)": [2.84, 3.03, 3.23, 3.35], "C2–Ta(s)": [2.26], "Cl10–Ta(s)": [2.54], "Cl11–Ta(s)": [2.47]}, "own_bonds_Å": {"Ta1–C6": 2.24, "Ta1–Cl10": 2.47, "Ta1–Cl11": 2.6, "Ta1–N12": 2.27}, "bader_charge_e": -0.51, "bader_charges_e": {"Ta1": 1.61, "C2": -0.51, "C6": -0.41, "Cl10": -0.6, "Cl11": -0.64, "N12": -1.08}, "work_function_eV": {"clean": 4.28, "with_it": 4.27}, "d_band_centre_of_the_bonded_atoms_when_clean_eV": 0.9, "largest_move_of_a_slab_atom_Å": 0.26, "wavenumbers_cm-1": "142i 72 78 96 103 122 144 147 170 171 184 205 211 222 237 267 277 288 383 404 445 497 556 567 658 669 708 1144 1158 1194 1359 1380 1391 1411 1556 1588 2877 2881 2941 2963 2996 3020 3221 3349 3414", "structure_Å": "Ta1 0.00 0.00 1.39; C2 -0.99 -3.14 1.59; H3 -0.51 -2.66 2.46; H4 -0.68 -4.20 1.65; H5 -2.07 -3.09 1.76; C6 0.09 -0.38 3.60; H7 0.89 -1.14 3.74; H8 0.38 0.51 4.18; H9 -0.83 -0.78 4.04; Cl10 -2.42 -0.28 1.81; Cl11 -0.63 2.45 1.98; N12 2.03 0.80 2.02; H13 1.99 1.81 2.19; H14 2.37 0.35 2.87; H15 2.70 0.62 1.25; Ta(s) 0.86 0.29 -1.30; Ta(s) -2.48 0.21 -0.68; Ta(s) -0.42 -2.36 -0.46; Ta(s) -0.36 2.77 -0.45; N(s) 1.22 -1.26 0.23"}}, "run_times": ["a search for a fragment's poses with the learned potential PET-MAD (111 atoms): 1,112 s on 16 vCPUs (AMD EPYC).", "a search for a step's saddles with the learned potential PET-MAD (111 atoms): 1,309 s on 16 vCPUs (Intel Xeon).", "rev-vdW-DF2 search for a saddle and its ends in our DFT code, with the learned potential PET-MAD choosing the steps (111 atoms): 3,269 s on 16 vCPUs (Intel Xeon).", "rev-vdW-DF2 relaxation of a slab in our DFT code (96 atoms): 72 s on 16 vCPUs (AMD EPYC).", "rev-vdW-DF2 single point on a slab in our DFT code, with a search for lower electronic states, 3 runs (96 to 111 atoms): 88 to 1,492 s each on 16 vCPUs (AMD EPYC, Intel Xeon).", "r²SCAN+rVV10 single point on a slab in our DFT code, with a search for lower electronic states, 2 runs (96 to 111 atoms): 280 to 475 s each on 16 vCPUs (AMD EPYC).", "optB88-vdW single point on a slab in our DFT code, with a search for lower electronic states, 2 runs (96 to 111 atoms): 127 to 161 s each on 16 vCPUs (AMD EPYC, Intel Xeon).", "RPBE single point on a slab in our DFT code, with a search for lower electronic states, 2 runs (96 to 111 atoms): 103 to 140 s each on 16 vCPUs (Intel Xeon).", "searches for saddles and their ends with a learned potential, and not DFT (111 atoms): 63 s on one shared H100.", "rev-vdW-DF2 force constants of an adsorbate by finite differences in our DFT code, 3 runs (111 atoms): 1,198 to 2,458 s each on 16 vCPUs (Intel Xeon)."]}